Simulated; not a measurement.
{"formula": "KOs2O6", "space_group": "P4_122", "property": "the elastic constants, and the bulk, shear and Young's moduli, in HSE06+D3", "method": {"name": "small strains in HSE06, starting from the crystal as relaxed in HSE06+D3", "program": "dft", "run_in": "HSE06+D3", "in_general": "The crystal is relaxed in HSE06, with D3 dispersion if its ground state is in HSE06+D3 or has layers, chains or molecules, and strained slightly along each independent direction, in its magnetic order. Each cell's atoms are relaxed on a coarse k-mesh, and r²SCAN's change of stress on a fine one corrects for that, except in magnetic, correlated or nearly gapless insulators. The moduli are Hill's means at 0 K. The DFT code relaxes the crystal and each strained cell's atoms, and gives the stresses. Our own scripts combine them and fit the constants."}, "caution": "Some of these results are doubtful; see the notes after them.", "structure": {"cell": {"a": 7.098, "c": 10.014}, "sites": [["K", "4c", 0.2323, 0.2323, 0.375], ["Os", "4a", 0, 0.2464, 0], ["Os", "4b", 0.5, 0.2521, 0], ["O", "4c", 0.5536, 0.5536, 0.375], ["O", "4c", 0.9523, 0.9523, 0.375], ["O", "8d", 0.0659, 0.4373, 0.8737], ["O", "8d", 0.2465, 0.2513, 0.6827]], "relaxed_in": "HSE06+D3", "starting_structure": "a measured one from the Crystallography Open Database"}, "values": {"bulk_modulus_in_HSE06+D3_in_GPa": null, "shear_modulus_in_HSE06+D3_in_GPa": null, "Young's_modulus_in_HSE06+D3_in_GPa": null}, "notes_on_the_results": {"notes": ["There are no reliable elastic constants in HSE06+D3. A strained cell lies 1.2 meV per atom lower than it would if its stress were linear in the strain, so the stresses give no reliable elastic constants. That can happen where a strain lets an open shell's orbitals or spins settle into another state, or where the crystal is near an instability.", "A linear fit to the stresses all the same gives, in GPa, C₁₁ = 281, C₁₂ = 39.5, C₁₃ = 84.3, C₃₃ = 229, C₄₄ = 85.5, C₆₆ = 72.0 (atoms relaxed under strains of about 1%, x along a and y in the plane of a and b). Hill's mean of those gives a bulk modulus of 134 GPa and a shear modulus of 86.0 GPa. These numbers may be far off, and don't count as results."]}, "run_times": {"this_calculation": ["HSE06+D3 relaxation in a fixed cell for the elastic constants, 5 runs (36 atoms, 18 k-points, spin-polarised): from 1.9 min (6 steps) to 10 min (12 steps) on 32 vCPUs, summing to 32 min."]}}